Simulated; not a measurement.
{"formula": "FeNiAl2", "space_group": "P4/mmm", "property": "relaxed structure and formation energy", "method": {"name": "r²SCAN", "program": "dft", "known_error": "On magnetic metals in our tests, it missed measured formation enthalpies by 0.08 eV per atom and volumes by 2% on average. Its competing phases and elements may have used any of our builds. Put on one zero, their energies agreed within 0.13 meV per atom in nine of ten, but about one magnetic run in fifty ended in another state."}, "notes": ["A learned potential took the relaxation's first steps, and DFT finished it. No distortion of lower symmetry was looked for, except any that an order of spins or orbitals brings, so the crystal may be unstable against one.", "The hull is built from a list of measured and predicted phases of these elements, in the same method. Most of those were relaxed by a learned potential and then loosely by DFT, which in a few left the potential's cell as it was.", "In our tests the cohesive energies of 22 transition metals missed by 0.4 eV per atom on average, and a compound carries its elements' errors in proportion.", "The states at the Fermi level are averaged over about 0.1 eV.", "The formation energy is relative to ferromagnetic bcc Fe, ferromagnetic fcc Ni and fcc Al.", "r²SCAN puts the magnetic metals Cr, Fe and Co too low in energy beside many of their compounds, so one that has been made can seem unstable, most of all where that element is among its competing phases. In our tests, the formation energies of CoSb, Co₂P, Zr₂Co, HfCo₂, FeGe, FeSi and Cr₃Si lay about 0.1 to 0.2 eV per atom above measured ones, but those of Pt's alloys with Cr or Fe (CrPt₃, FePt, FePt₃ and Fe₃Pt) lay about as far below.", "r²SCAN can give a metal moments that are too large, or that the real one lacks, and can choose the wrong order."], "caution": "Some of these results are doubtful; see the notes after them.", "structure": {"cell": {"a": 2.873, "c": 5.7}, "sites": [["Fe", "1a", 0, 0, 0], ["Ni", "1b", 0, 0, 0.5], ["Al", "2h", 0.5, 0.5, 0.2418]], "relaxed_in": "r²SCAN", "before_relaxation": {"source": "a calculated one from the Open Quantum Materials Database", "space_group": "P4/mmm", "cell": {"a": 2.895, "c": 5.659}, "sites": [["Fe", "1a", 0, 0, 0], ["Ni", "1b", 0, 0, 0.5], ["Al", "2h", 0.5, 0.5, 0.2405]]}}, "values": {"formation_energy_eV_per_atom": -0.434, "energy_above_hull_meV_per_atom": 51, "cohesive_energy_eV_per_atom": 4.56, "band_gap_eV": 0.0, "states_at_fermi_level_per_eV_per_atom": 0.51, "unenhanced_sommerfeld_coefficient_mJ_per_K2_per_mol_of_atoms": 1.21, "density_g_per_cm3": 5.95, "volume_Å3_per_atom": 11.76, "magnetic_order": "antiferromagnetic", "kind_of_order_is_decided_in_this_method": false, "net_moment_μB_per_formula_unit": 0.0, "dimensions_of_bonding": 3, "is_polar": false, "nearest_neighbours_Å": {"Fe–Al": 2.46, "Ni–Al": 2.51}, "neighbours": {"Fe": "8 Al at 2.46 Å, 2 Ni at 2.85 Å and 4 Fe at 2.87 Å", "Ni": "8 Al at 2.51 Å, 2 Fe at 2.85 Å and 4 Ni at 2.87 Å", "Al": "4 Fe at 2.46 Å, 4 Ni at 2.51 Å and 6 Al (1 at 2.76, 4 at 2.87 and 1 at 2.94 Å)"}, "lowest_mixture_of_other_formulas": [{"formula": "Ni2Al3", "space_group": "P-3m1", "share_of_atoms": 0.625, "formation_energy_eV_per_atom": -0.64, "structure_is_from": "the Materials Project"}, {"formula": "Fe2Al", "space_group": "P-3m1", "share_of_atoms": 0.375, "formation_energy_eV_per_atom": -0.227, "structure_is_from": "Alexandria"}], "energy_above_that_mixture_meV_per_atom": 51}, "measured": ["Measured on AlFe0.5Ni0.5 (alloy, Pm-3m): formation enthalpy -89 kJ/mol (high-temperature direct synthesis calorimetry)."], "notes_on_the_results": {"notes": ["Another structure of this formula, one from OQMD in space group P4/mmm too but with its atoms arranged differently, lies 38 meV per atom below the crystal. That structure has a formation energy of −0.471 eV per atom and 11.9 Å³ per atom, and is listed with 4 atoms in its primitive cell. On its own mesh of k-points, that structure's gap is zero in r²SCAN.", "The relaxed crystal is itself among the listed phases, one built by analogy with a form of CoNiAl₂.", "The magnetic order is undecided, since the lowest states are too close to rank with confidence."]}, "run_times": {"relaxation_and_ground_state": ["The learned potential PET-OMat, first guess at the structure, which DFT may not use (4 atoms): 10 s on 4 vCPUs (AMD EPYC).", "r²SCAN single point, 26 runs: from 4 s (4 atoms, 648 k-points, light settings) to 22 s (8 atoms, 400 k-points, spin-polarised, light settings) on 4 vCPUs, summing to 4.4 min.", "r²SCAN single point, 4 runs (spin-polarised): from 15 s to 25 s (both of those: 8 atoms, 2,304 k-points) on 16 vCPUs (Intel Xeon), summing to 77 s.", "r²SCAN relaxation, 4 runs (4 atoms, spin-polarised): from 10 s (726 k-points, 4 steps) to 23 s (720 k-points, 13 steps) on 4 vCPUs (AMD EPYC), summing to 58 s.", "r²SCAN relaxation, 8 runs: from 9 s (8 atoms, 392 k-points, spin-polarised, 7 steps) to 36 s (4 atoms, 4,332 k-points, spin-polarised, 6 steps) on 16 vCPUs (Intel Xeon), summing to 1.9 min.", "r²SCAN single point with band energies (8 atoms, 2,304 k-points, bands at 205 k-points, spin-polarised): 20 s on 16 vCPUs (Intel Xeon).", "Together these used 79 vCPU-minutes."]}}